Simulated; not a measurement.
{"formula": "TlCu(SO4)2", "space_group": "P-3", "property": "refractive index and optical absorption", "method": {"name": "r²SCAN by independent particles, moved to HSE06's gap, without excitons, local fields, phonons or spin–orbit coupling", "program": "dft", "known_error": "We have no test on magnets, and in our tests on 54 other crystals with direct gaps over 1.2 eV, it missed the refractive index measured below the gap by 3% on average."}, "notes": ["The onsets share the error of HSE06's gap. In our tests on nine magnetic oxides of copper, HSE06's gap was always wider than the measured one, by 1.4 eV on average.", "The remaining notes are on the crystal's structure and ground state.", "r²SCAN binds monovalent Cu in oxides too weakly against divalent Cu and the metal, by about 0.1 eV for each Cu atom in our test against measurement. So it makes Cu₂O unstable against CuO and Cu, though the real one is stable.", "r²SCAN can choose the wrong magnetic order, or give one to a crystal that really has none."], "caution": "The crystal's structure or ground state is in some doubt; see the notes after the results.", "structure": {"cell": {"a": 4.741, "c": 8.404}, "sites": [["Tl", "1a", 0, 0, 0], ["Cu", "1b", 0, 0, 0.5], ["S", "2d", "1/3", "2/3", 0.3016], ["O", "2d", "1/3", "2/3", 0.1274], ["O", "6g", 0.0514, 0.3561, 0.3581]], "relaxed_in": "r²SCAN", "starting_structure": "a calculated one, made by putting other elements into a structure from the Materials Project or the Crystallography Open Database and relaxing it with the learned potential PET-OMat"}, "values": {"refractive_index_at_long_wavelengths": 2.32, "electronic_permittivity": 5.38, "refractive_index_at_589_nm": 1.43, "refractive_index_at_589_nm_by_polarisation": {"across c": 1.55, "along c": 1.16}, "birefringence_at_long_wavelengths": 0.097, "birefringence_at_589_nm": 0.39, "abbe_number": null, "onset_of_direct_absorption_at_1_per_μm_eV": 1.35, "onset_above_band_gap_eV": 0.09, "onset_of_direct_absorption_at_10_per_μm_eV": 1.4, "direct_absorption_at_589_nm_per_μm": 37, "efficiency_of_an_ideal_solar_cell_0.5_μm_thick_by_direct_absorption_percent": 30.0}, "ground_state": {"method": "r²SCAN", "program": "dft", "energy_above_hull_meV_per_atom": 44, "magnetic_order": "ferromagnetic", "kind_of_order_is_decided_in_this_method": false}, "notes_on_the_results": {"notes": ["Every transition is moved up by 0.61 eV, which makes the least direct gap 1.35 eV, as in HSE06. The band gap in HSE06 is 1.26 eV, and without phonons nothing is absorbed between the two.", "The transition across r²SCAN's least direct gap, at L, is weak: its Kane energy 2|p|²/m is 0.24 eV, as a mean over polarisations (0.06 across c and 0.58 along c). No transition at that point up to 3.0 eV higher has a mean Kane energy of 1 eV. But absorption is strong just above that gap, so the transition across the least direct gap doesn't describe the edge.", "Up to 8 eV, the mean ε₂, smoothed by 0.1 eV, has peaks of 7.3 at 1.9 eV, 1.8 at 3.9 eV, 0.45 at 5.5 eV and 2.4 at 7.4 eV.", "Light of 589 nm lies above the direct gap, so the index there is the real part of a complex one, which we haven't tested and which can change fast with the wavelength. The mean index doesn't rise from 656 nm to 486, where it is 2.29 and 1.40, so it has no Abbe number.", "Sunlight (AM1.5G) offers 37.2 mA/cm² above the band gap of 1.26 eV, of which a film 500 nm thick on a mirror, with no reflection at its front, absorbs 33.9 by direct transitions. With only the radiative loss of a perfect absorber with that gap, a film's efficiency would be 30.0%.", "In a magnet one shift for all transitions is crude, and those within an ion's own shell, which colour many such crystals, are missing. Local fields, which are strong in a molecule or a molecular ion, would lower the index most along its bonds, and can halve the birefringence. If p, d or f levels of Tl form a band edge, spin–orbit coupling mixes them, which can brighten a weak or forbidden transition, though not one that parity forbids.", "The remaining notes are on the crystal's structure and ground state.", "The magnetic order is undecided, since the lowest states are too close to rank with confidence.", "The gap depends on the order: in r²SCAN and on the same k-points, another state, with opposed spins and no net moment, has a gap that is 0.08 eV wider.", "Without a U, the gap in r²SCAN of a compound with moments on an open d shell can be several times too narrow."]}, "run_times": {"this_property": ["HSE06 single point with band energies (12 atoms, 48 k-points, bands at 4 k-points, spin-polarised): 34 s on 16 vCPUs (Intel Xeon).", "r²SCAN single point with independent-particle optics (12 atoms, 288 k-points, 83 bands, k·p interpolation between the k-points, spin-polarised): 20 s on 16 vCPUs (Intel Xeon).", "r²SCAN single point with independent-particle optics (12 atoms, 288 k-points, 1 k-point for the optics, 16 empty bands, spin-polarised): 19 s on 16 vCPUs (Intel Xeon).", "Together these used 19 vCPU-minutes."]}}